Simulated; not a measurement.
{"formula": "C24H18Cl2N2PdS2", "space_group": "P-1", "property": "spin–orbit splittings at the band edges", "method": {"name": "r²SCAN with spin–orbit coupling", "program": "dft", "known_error": "In our tests on 11 semiconductors with no atom heavier than tellurium, r²SCAN's split-off energies were typically 5% under the measured ones (in Carrier and Wei, arXiv:cond-mat/0403409), while its gaps are usually too narrow, and its spin splittings have had only one test against measurement (Sakano et al., arXiv:1205.3005)."}, "notes": ["The bands, and so the gap, were made self-consistent with spin–orbit coupling, with no atom moved.", "The crystal has an inversion, which with time reversal keeps every level twofold, so no band's spins are split.", "Coordinates of k are in the reciprocal axes of the conventional cell."], "caution": "The crystal's structure or ground state is in some doubt; see the notes after the results.", "structure": {"cell": {"a": 7.416, "b": 8.875, "c": 8.757, "alpha": 70.45, "beta": 80.53, "gamma": 87.2}, "sites": [["N", "2i", 0.1652, 0.5934, 0.883], ["H", "2i", 0.1308, 0.4875, 0.8734], ["H", "2i", 0.0944, 0.5874, 0.6018], ["H", "2i", 0.1311, 0.8117, 0.3412], ["H", "2i", 0.2221, 0.3259, 0.1115], ["H", "2i", 0.2508, 0.0743, 0.3251], ["H", "2i", 0.3205, 0.1115, 0.5797], ["H", "2i", 0.3907, 0.2971, 0.3419], ["H", "2i", 0.4819, 0.8031, 0.1711], ["H", "2i", 0.4717, 0.4646, 0.6323], ["Pd", "1a", 0, 0, 0], ["C", "2i", 0.1441, 0.7027, 0.5957], ["C", "2i", 0.1672, 0.8289, 0.4492], ["C", "2i", 0.1849, 0.7215, 0.739], ["C", "2i", 0.2337, 0.9762, 0.4405], ["C", "2i", 0.2473, 0.8717, 0.7297], ["C", "2i", 0.2535, 0.5803, 0.0135], ["C", "2i", 0.2733, 0.9974, 0.5811], ["C", "2i", 0.2765, 0.4297, 0.128], ["C", "2i", 0.3249, 0.7144, 0.0342], ["C", "2i", 0.3711, 0.4148, 0.256], ["C", "2i", 0.4235, 0.698, 0.1608], ["C", "2i", 0.4476, 0.548, 0.2718], ["S", "2i", 0.2847, 0.9089, 0.9077], ["Cl", "2i", 0.1094, 0.2506, 0.8231]], "relaxed_in": "r²SCAN+rVV10", "starting_structure": "a measured one from the Crystallography Open Database"}, "values": {"r²SCAN_gap_without_the_coupling_eV": 1.36, "r²SCAN_gap_with_the_coupling_eV": 1.37, "valence_top_at": "near k = (0.12, 0.08, 0.33)", "conduction_bottom_at": "zone-boundary point k = (0.5, 0.5, 0.5)", "valence_spin_splitting_meV": 0, "valence_spin_splitting_coefficient_α_eV_Å": 0, "conduction_spin_splitting_meV": 0, "conduction_spin_splitting_coefficient_α_eV_Å": 0}, "ground_state": {"method": "r²SCAN+rVV10", "program": "dft", "energy_above_hull_meV_per_atom": 216, "magnetic_order": "none"}, "notes_on_the_results": {"notes": ["Without the coupling, neither edge is a threefold level that lies clear of the other bands, so no split-off energy is given.", "The remaining notes are on the crystal's structure and ground state.", "In our tests on crystals of molecules, so narrow a gap in r²SCAN+rVV10 was typically 25 to 40% narrower than HSE06's."]}, "run_times": {"this_property": ["r²SCAN single point, 2 runs (49 atoms): 7 s (18 k-points) and 17 s (80 k-points) on 16 vCPUs (AMD EPYC).", "r²SCAN single point with band energies, 2 runs (49 atoms, 18 k-points): 21 s (bands at 53 k-points) and 24 s (bands at 77 k-points) on 16 vCPUs (Intel Xeon).", "r²SCAN+SOC single point with band energies (49 atoms, 18 k-points, with a search for the band edges over many further k-points): 26 s on 16 vCPUs (Intel Xeon).", "Together these used 25 vCPU-minutes."]}}